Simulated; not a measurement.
{"formula": "NaBa2Nb5O15", "space_group": "P4bm", "property": "electric field gradients and quadrupole couplings", "method": {"name": "r²SCAN", "program": "dft", "known_error": "In our tests on 74 crystals, 83 quadrupole couplings of various elements lay typically 10% from the measured ones, and within 25% four times in five, though small ones can be far off."}, "notes": ["The gradients are for atoms at rest. Vzz is the tensor's principal value of largest size. A coupling is the size of eQVzz/h, for the isotope's tabulated quadrupole moment Q (Stone, IAEA, INDC(NDS)-0833, 2021). A site's number counts its element's sites in the structure's order.", "The remaining notes are on the crystal's structure and ground state.", "In a wide-gap oxide of Ti, V, Nb, Ta, Mo or W, the gap in r²SCAN is typically 0 to 15% below the measured edge of absorption, by our tests."], "caution": "Some of these results are doubtful; see the notes after them.", "values": {"sites": {"Na": {"Vzz_1e21_V_per_m2": 0.32, "asymmetry": 0.0, "Vzz_axis": "along c", "isotope": "23Na", "quadrupole_coupling_size_MHz": 0.801, "highest_NQR_line_MHz": 0.401}, "Ba": {"Vzz_1e21_V_per_m2": 8.85, "asymmetry": 0.62, "isotope": "137Ba", "quadrupole_coupling_size_MHz": 50.5, "highest_NQR_line_MHz": 26.8}, "Nb1": {"Vzz_1e21_V_per_m2": 4.68, "asymmetry": 0.95, "isotope": "93Nb", "quadrupole_coupling_size_MHz": 36.2, "highest_NQR_line_MHz": 5.58}, "Nb2": {"Vzz_1e21_V_per_m2": -5.56, "asymmetry": 0.48, "isotope": "93Nb", "quadrupole_coupling_size_MHz": 43.0, "highest_NQR_line_MHz": 7.03}, "O1": {"Vzz_1e21_V_per_m2": -1.03, "asymmetry": 1.0, "isotope": "17O", "quadrupole_coupling_size_MHz": 0.64, "highest_NQR_line_MHz": 0.169}, "O2": {"Vzz_1e21_V_per_m2": -2.29, "asymmetry": 0.77, "isotope": "17O", "quadrupole_coupling_size_MHz": 1.42, "highest_NQR_line_MHz": 0.39}, "O3": {"Vzz_1e21_V_per_m2": -1.57, "asymmetry": 0.83, "isotope": "17O", "quadrupole_coupling_size_MHz": 0.973, "highest_NQR_line_MHz": 0.264}, "O4": {"Vzz_1e21_V_per_m2": 1.93, "asymmetry": 0.84, "isotope": "17O", "quadrupole_coupling_size_MHz": 1.19, "highest_NQR_line_MHz": 0.324}, "O5": {"Vzz_1e21_V_per_m2": -0.9, "asymmetry": 0.72, "isotope": "17O", "quadrupole_coupling_size_MHz": 0.557, "highest_NQR_line_MHz": 0.154}}}, "structure": {"cell": {"a": 12.474, "c": 4.058}, "sites": [["Na", "2a", 0, 0, 0.0049], ["Ba", "4c", 0.1715, 0.6715, 0.0534], ["Nb", "2b", 0.5, 0, 0.5399], ["Nb", "8d", 0.0751, 0.2087, 0.5444], ["O", "2b", 0.5, 0, 0.089], ["O", "4c", 0.2818, 0.7818, 0.5872], ["O", "8d", 0.0063, 0.6566, 0.5958], ["O", "8d", 0.0687, 0.8586, 0.6045], ["O", "8d", 0.0774, 0.2048, 0.0937]], "relaxed_in": "r²SCAN", "starting_structure": "a calculated one from the Materials Project"}, "ground_state": {"method": "r²SCAN", "program": "dft", "energy_above_hull_meV_per_atom": 12, "magnetic_order": "none"}, "notes_on_the_results": {"notes": ["Where the asymmetry is near 1, Vzz's sign and axis say little."]}, "run_times": {"this_property": ["r²SCAN single point with electric field gradients (46 atoms, 81 k-points): 28 s on 16 vCPUs (AMD EPYC)."]}}